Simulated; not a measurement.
{"formula": "Sr2RhPdAl4", "space_group": "Amm2", "property": "optical response and colour of a metal", "method": {"name": "r²SCAN", "program": "dft", "known_error": "In our tests on 21 metals, its reflectance near 633 nm missed the measured one by 4 percentage points in the median, but by 19 to 28 in copper, TiN and AuAl₂, and in an earlier test by 38 in VN."}, "notes": ["The spectrum is that of independent particles, without local fields or spin–orbit coupling. The free electrons' damping isn't calculated, but taken as 0.1 eV. The transitions between bands are smeared by 0.1 eV, and their lifetimes, which would smooth peaks and dips, are left out.", "A reflectance is a flat surface's at normal incidence, and the colour is that of its mirror reflection in daylight. They and ε are means over polarisations. The film is free-standing and has that mean ε, and the sunlight is AM1.5G. The sphere is far smaller than the wavelength, and a value for a range is a mean over photon energy. The dip is the lowest clear local minimum from 390 to 750 nm, and its place is only rough.", "The lowest plasmon is taken as the first energy at which ε₁ rises through zero with an ε₂ under 2, or under 5 if that zero is sharp. The strongest peak of energy loss can lie far higher. Over 8 eV ε₁ often grazes zero, so the plasmon can be many eV wide, and another zero could have counted. Its energy hasn't been tested against measurement."], "structure": {"cell": {"a": 7.378, "b": 4.243, "c": 11.401}, "sites": [["Sr", "2a", 0, 0, 0], ["Sr", "2b", 0.5, 0, 0.0931], ["Rh", "2a", 0, 0, 0.2647], ["Pd", "2b", 0.5, 0, 0.8259], ["Al", "4c", 0.1838, 0, 0.7305], ["Al", "4c", 0.308, 0, 0.3618]], "relaxed_in": "r²SCAN", "starting_structure": "a calculated one from the Open Quantum Materials Database"}, "values": {"unscreened_plasma_energy_of_free_electrons_eV": 4.21, "least_unscreened_plasma_energy_over_polarisations_eV": 3.17, "polarisation_of_plasmon_and_onset": "along b", "lowest_plasmon_eV": 12.89, "interband_onset_eV": null, "reflectance_percent": {"450 nm": 37, "550 nm": 47, "633 nm": 60, "650 nm": 61}, "permittivity_at_633_nm": {"ε1": -5.6, "ε2": 8.4}, "dip_in_reflectance": {"wavelength_nm": 400, "reflectance_percent": 37}, "interband_ε2": {"0.5 eV": 62, "0.75 eV": 41, "1 eV": 27, "1.25 eV": 20, "1.5 eV": 13, "2 eV": 7.9, "3 eV": 7.5, "5 eV": 4.8}, "plasmonic_quality_−ε1/ε2_at_633_nm": 0.66, "colour_CIELAB": {"L*": 75, "a*": 8, "b*": 13, "C*": 15}, "sunlight_absorbed_by_an_opaque_piece_percent": 40, "daylight_through_a_10_nm_film_percent": 48, "width_of_hyperbolic_range_eV": 0.0, "absorption_of_a_small_sphere_in_water_um2_per_um3": {"400 to 700 nm": 30, "700 to 1350 nm": 6.4}, "mean_interband_ε2_from_800_to_2500_nm": 30}, "ground_state": {"method": "r²SCAN", "program": "dft", "energy_above_hull_meV_per_atom": 13, "magnetic_order": "none"}, "notes_on_the_results": {"notes": ["The free electrons' plasma energy is 4.21 eV (4.5 along a, 4.8 along b and 3.2 along c). The plasmon is given for light polarised along b, where the crystal conducts best. That polarisation's ε₁ first rises through zero at 3.21 eV, but with an ε₂ of 6.8 that is too damped to count as a plasmon. The lowest zero that is sharp, or has little loss, is the plasmon at 12.89 eV.", "Up to 8 eV, the mean ε₂ of the transitions between bands has a local peak of 8.9 at 3.5 eV. For light polarised along b, the ε₂ of the transitions between bands is already over 1 at 0.3 eV, the lowest energy that is looked at, so no onset is given. A clear window, in which it stays under 1 just above the plasmon, is looked for only where the plasmon lies under 5 eV.", "At 633 nm, by axis, ε is −6.9 + 8.3i along a, −8.2 + 5.6i along b and −1.7 + 11i along c. Depending on the polarisation, it reflects 62% along a, 71% along b and 47% along c, a contrast of 23 points by the unrounded values.", "The absorption of a small sphere of it in water has no strong, clear peak between 0.5 and 5 eV, but rises to 88 μm² per μm³ by 5 eV. The sphere's plasmon needs ε₁ near −3.5 and a small ε₂.", "From 4.55 eV to 6.72 eV, ε₁ is negative for one polarisation and positive for another, and that is the widest of several such stretches. But to count as hyperbolic it has to be larger in size than ε₂ in both, and no such range is 0.05 eV wide. Within that stretch it comes nearest at 5.57 eV, where ε is −1.2 + 3.8i along a, −1.2 + 4.6i along b and 1.4 + 4.3i along c."]}, "run_times": {"this_property": ["r²SCAN single point with independent-particle optics (8 atoms, 320 k-points, 80-point k-mesh for the optics, 106 bands, k·p interpolation between the k-points): 86 s on 4 vCPUs (AMD EPYC)."]}}